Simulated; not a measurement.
{"series": "Guests making the same hops into vacancies of amorphous WSi₂, in which only the guest changes", "guest": "Re", "host": "amorphous WSi₂", "what": "One Re atom on a site of W, hopping into a vacancy of that site's element beside it. A real glass needn't diffuse by vacancies, which can close up, above all when it's warm.", "method": "Plane-wave PAW DFT in our DFT code, in neutral cells at the host's own lattice, with a Gaussian smearing of 0.1 eV and no vibrational terms. r²SCAN relaxed the atoms to about 0.025 eV/Å, and ran climbing-image elastic bands to 0.06, at the one k-point (¼, ¼, ¼) and without the program's default test that a top has only one unstable direction. Its energies are single points with a search for lower electronic states, on a shifted 2×2×2 mesh, with a smooth cutoff centred on 510 eV, and are extrapolated to no smearing. PBEsol and RPBE have the same structures, scaled to the host's volume in that functional, with no relaxation or search of their own, so a very low barrier can come out negative. They start from r²SCAN's state, or for a foreign guest from V to Ni afresh, with a moment on it.", "search": "The learned potential PET-MAD-S 1.6 tried 24 random vacancies, each with up to three of its nearest like atoms. 23 stayed open at both ends of a hop with a barrier, and each took its easiest such hop. r²SCAN ran 12 of them for the host's own atom, and these are among those that it confirmed. So they aren't a fair sample of all its sites, and probably favour that atom over a guest. A guest starts from that atom's band. The potential also relaxed three bowed paths for it, and r²SCAN ran the lowest that went another way, if that was about as low. Other neighbours' hops, and the vacancy's way back round the guest, weren't tried.", "definitions": "The substitution energy is that of exchanging a host atom for the guest, with both elements as reservoirs. It and the binding count from any lower state to which the host relaxed once its atom was put back (host_settled_by_eV). A vacancy's formation energy is against its own element too. The binding is positive where the guest makes the vacancy cheaper to form. The barrier is the path's top over its start. The activation over the host's own atom is the guest's barrier, less that atom's on the same hop and less the binding. An element's reference is its crystal, relaxed in each functional: hexagonal close-packed Re; body-centred cubic W. A rate is (kT/h) exp(−barrier/kT), with that prefactor assumed, for a guest that is already at the start. It ignores the hop back, and so is no rate of diffusion. Neighbours lie within 0.45 Å of the sum of the two covalent radii. Charges and volumes are Bader's, and are null where the program warned of unstable basins at or beside the guest, and for Be, whose charges proved erratic. Moments are Hirshfeld's, and in a host that is otherwise no magnet a small one on the cell alone may be an artefact. atoms_near lists those within 3.6 Å of the guest, by their x, y and z from it in Å. band is at the one k-point, and gives each image's distance of the guest from its start in Å, and its energy in eV. Of the other bands, an unfinished one was usually stopped as too high, so its top is no saddle, and one to no well ends under 0.05 eV below its top. band's_warnings are the program's own codes. estimated_change_at_a_relaxed_volume_eV comes from the pressures and the bulk modulus, and isn't included in any value.", "lab_check": "This sort of host hasn't been checked. In metallic glasses, changes between guests in the main method's mean activation over the host's own atom missed those in measured activation energies of diffusion by 105% of their size.", "known_errors": "Sites differ, and one guest's barriers in one host scatter by a median 60% of their mean. A missed path leaves a barrier too high. Twice as many bowed paths from another seed moved 48 barriers by a mean of 0.000 eV (0.0% of their mean size). Going from the one k-point to the mesh moved 1309 barriers of voids and vacancies by a mean of 0.05 eV (5% of their mean size), and a 3×3×3 mesh then moved 16 voids' barriers by a mean of 0.02 eV (1% of their mean size). VASP's r²SCAN, on the same structures, differed from 23 barriers by a mean of 0.005 eV (0.5% of their mean size). The test of a top's order left 13 voids' barriers unchanged, 12 of them in metallic glasses. Three more, in trial cells of nitrides, gave no comparison, as the repeat found a lower start. No larger cell was tried.", "the_host": {"cells": "3 periodic cells with no surface, chosen from four or five for a low energy and no strong Bragg peak, though so small a cell can be partly ordered or demixed. Learned potentials quenched them from the melt (NEP89, under 1 GPa, at about 2 and 10 K/ps). The learned PET-MAD-S 1.6 annealed each briefly and kept whichever of 580 or more local disturbances, swaps of unlike atoms among them, lowered it, and r²SCAN relaxed it to about zero stress. Such a glass can still settle further, and a deposited film can be more porous, less pure or crystalline.", "atoms_in_a_cell": {"Si": 72, "W": 36}, "in_r²SCAN_without_spin": {"density_g_cm3": 9.02, "one_cell's_rough_bulk_modulus_GPa": 180, "states_at_the_Fermi_level_per_eV_and_atom": 0.32, "mean_Bader_charges_e": {"Si": -0.1, "W": 0.2}}}, "over_the_hops": {"on_W_sites": {"substitution_energy_eV": {"count": 4, "mean": {"r²SCAN": -0.32, "PBEsol": -0.21, "RPBE": -0.23}, "r²SCAN's_range": [-0.51, -0.04], "r²SCAN's_standard_error": 0.1, "methods'_agreement_beyond_0.05_eV": {"on_each_member's_sign": {"agree": 3, "disagree": 0, "too_close_to_tell": 1}, "on_each_pair's_order": {"agree": 5, "disagree": 0, "too_close_to_tell": 1}}}, "binding_to_the_vacancy_eV": {"count": 4, "mean": {"r²SCAN": 0.2, "PBEsol": 0.17, "RPBE": 0.17}, "r²SCAN's_range": [0.03], "r²SCAN's_standard_error": 0.1, "methods'_agreement_beyond_0.05_eV": {"on_each_member's_sign": {"agree": 3, "disagree": 0, "too_close_to_tell": 1}, "on_each_pair's_order": {"agree": 5, "disagree": 0, "too_close_to_tell": 1}}}, "barrier_eV": {"count": 4, "mean": {"r²SCAN": 2.43, "PBEsol": 2.41, "RPBE": 2.28}, "r²SCAN's_range": [1.54, 3.43], "r²SCAN's_standard_error": 0.39, "methods'_agreement_beyond_0.05_eV": {"on_each_member's_sign": {"agree": 4, "disagree": 0}, "on_each_pair's_order": {"agree": 5, "disagree": 1}}}, "activation_over_the_host's_own_atom_eV": {"count": 4, "mean": {"r²SCAN": -0.12, "PBEsol": -0.11, "RPBE": -0.13}, "r²SCAN's_range": [-0.36, 0.16], "r²SCAN's_standard_error": 0.11, "methods'_agreement_beyond_0.05_eV": {"on_each_member's_sign": {"agree": 3, "disagree": 0, "too_close_to_tell": 1}, "on_each_pair's_order": {"agree": 5, "disagree": 0, "too_close_to_tell": 1}}}}}, "hops": [{"hop": 1, "cell": 1, "between_sites_of": "W", "barrier_eV": {"r²SCAN": 3.43, "PBEsol": 3.18, "RPBE": 3.13}, "end_over_start_eV": {"r²SCAN": 1.5, "PBEsol": 1.39, "RPBE": 1.36}, "substitution_energy_eV": {"r²SCAN": -0.38, "PBEsol": -0.26, "RPBE": -0.26}, "binding_to_the_vacancy_eV": {"r²SCAN": 0.17, "PBEsol": 0.14, "RPBE": 0.15}, "activation_over_the_host's_own_atom_eV": {"r²SCAN": 0.16, "PBEsol": 0.17, "RPBE": 0.13}, "barrier_of_the_host's_own_atom_eV": {"r²SCAN": 3.1, "PBEsol": 2.87, "RPBE": 2.85}, "vacancy's_formation_energy_with_no_guest_eV": {"PBEsol": 0.67, "RPBE": 0.39}, "log10_of_the_hop's_rate_per_s": {"100 °C": {"r²SCAN": -33.5, "PBEsol": -30.1, "RPBE": -29.3, "spread": 4.2}, "400 °C": {"r²SCAN": -12.6, "PBEsol": -10.7, "RPBE": -10.3, "spread": 2.3}}, "in_r²SCAN": {"with_no_vacancy": {"distance_from_the_site_Å": 0.0, "neighbours": {"Si": {"count": 9, "shortest_Å": 2.5, "mean_Å": 2.57}, "W": {"count": 2, "shortest_Å": 2.99, "mean_Å": 3.18}}, "charge_e": -0.64, "volume_Å³": 17.8, "moment_μB": 0.0}, "at_the_start": {"neighbours": {"Si": {"count": 9, "shortest_Å": 2.47, "mean_Å": 2.56}, "W": {"count": 1, "shortest_Å": 3.38, "mean_Å": 3.38}}, "charge_e": -0.69, "volume_Å³": 18.7, "moment_μB": 0.0, "atoms_near": "Si -0.46 -2.21 -1.00; Si -1.12 1.63 1.52; Si -0.42 0.42 -2.42; Si -2.32 0.66 -0.79; Si 0.74 2.15 -1.14; Si -1.23 -1.07 1.96; Si 1.09 -1.97 1.27; Si 2.07 0.66 1.40; Si 2.46 0.48 -1.20; W -2.94 -1.65 0.18"}, "at_the_top": {"neighbours": {"Si": {"count": 8, "shortest_Å": 2.39, "mean_Å": 2.59}}, "charge_e": -0.53, "volume_Å³": 19.1, "moment_μB": 0.0, "atoms_near": "Si -1.67 -1.69 -0.27; Si 1.30 1.42 1.59; Si 1.87 1.09 -1.25; Si -1.26 0.92 -2.00; Si 0.00 -0.54 2.63; Si 0.26 -0.77 -2.56; Si -0.06 2.60 -0.78; Si -2.16 0.32 1.67; Si -1.64 2.55 0.98; Si 1.18 -2.95 0.40; Si 2.49 -1.32 1.67"}, "moving_most_across_the_top": "the guest", "at_the_end": {"neighbours": {"Si": {"count": 7, "shortest_Å": 2.4, "mean_Å": 2.53}, "W": {"count": 2, "shortest_Å": 3.05, "mean_Å": 3.14}}, "charge_e": -0.66, "volume_Å³": 19.1, "moment_μB": 0.0}, "jump_Å": 2.7, "neighbours_left_behind": 7, "other_atoms_that_moved_over_1_Å": ["Si 1.1", "Si 1.1"], "band": [[0.0, 0.0], [0.0, 0.11], [0.1, 0.34], [0.1, 0.64], [0.1, 1.76], [1.0, 3.61], [1.6, 2.85], [2.1, 2.31], [2.4, 2.05], [2.7, 1.89], [2.7, 1.55]], "moved_with_spin": false, "rise_in_the_cell's_pressure_from_start_to_top_GPa": -0.05, "estimated_change_at_a_relaxed_volume_eV": {"barrier": 0.0}}}, {"hop": 2, "cell": 1, "between_sites_of": "W", "barrier_eV": {"r²SCAN": 2.29, "PBEsol": 2.4, "RPBE": 2.22}, "end_over_start_eV": {"r²SCAN": -1.37, "RPBE": -1.12}, "substitution_energy_eV": {"r²SCAN": -0.37, "PBEsol": -0.26, "RPBE": -0.28}, "binding_to_the_vacancy_eV": {"r²SCAN": 0.03, "PBEsol": -0.01, "RPBE": 0.01}, "activation_over_the_host's_own_atom_eV": {"r²SCAN": -0.06, "PBEsol": -0.02, "RPBE": -0.03}, "barrier_of_the_host's_own_atom_eV": {"r²SCAN": 2.32, "PBEsol": 2.43, "RPBE": 2.23}, "vacancy's_formation_energy_with_no_guest_eV": {"r²SCAN": 2.34, "PBEsol": 2.19, "RPBE": 1.98}, "log10_of_the_hop's_rate_per_s": {"100 °C": {"r²SCAN": -18.1, "PBEsol": -19.5, "RPBE": -17.1, "spread": 2.4}, "400 °C": {"r²SCAN": -4.0, "PBEsol": -4.8, "RPBE": -3.5, "spread": 1.3}}, "in_r²SCAN": {"with_no_vacancy": {"distance_from_the_site_Å": 0.1, "neighbours": {"Si": {"count": 8, "shortest_Å": 2.39, "mean_Å": 2.6}, "W": {"count": 5, "shortest_Å": 2.71, "mean_Å": 2.97}}, "charge_e": -0.79, "volume_Å³": 17.3, "moment_μB": 0.0}, "at_the_start": {"neighbours": {"Si": {"count": 8, "shortest_Å": 2.39, "mean_Å": 2.6}, "W": {"count": 4, "shortest_Å": 2.82, "mean_Å": 2.94}}, "charge_e": -0.74, "volume_Å³": 17.8, "moment_μB": 0.0, "atoms_near": "Si -1.23 -0.78 -1.89; Si -0.50 1.85 -1.51; Si 1.48 -1.44 -1.35; Si 0.04 -1.73 1.83; Si -2.26 -1.25 0.47; Si -0.83 2.27 1.07; Si 1.86 0.99 -1.71; W 1.23 1.01 2.33; W 2.44 -1.34 0.98; W -2.78 0.99 -0.44; W -1.73 0.25 2.45; Si 1.68 2.53 0.16"}, "at_the_top": {"neighbours": {"Si": {"count": 6, "shortest_Å": 2.36, "mean_Å": 2.47}, "W": {"count": 3, "shortest_Å": 3.06, "mean_Å": 3.15}}, "charge_e": -0.67, "volume_Å³": 20.2, "moment_μB": 0.0, "atoms_near": "Si -2.28 0.32 0.54; Si 0.81 0.00 2.23; Si -0.58 0.99 -2.15; Si 1.93 0.11 -1.55; Si 0.34 -2.36 0.83; Si -2.01 -1.38 -1.09; W 2.98 0.04 0.70; W -1.29 1.72 2.29; W -1.99 2.48 -0.65"}, "moving_most_across_the_top": "Si, 2.5 Å from the guest", "at_the_end": {"neighbours": {"Si": {"count": 11, "shortest_Å": 2.52, "mean_Å": 2.67}, "W": {"count": 1, "shortest_Å": 3.48, "mean_Å": 3.48}}, "charge_e": -0.6, "volume_Å³": 18.1, "moment_μB": 0.0}, "jump_Å": 2.99, "neighbours_left_behind": 7, "other_atoms_that_moved_over_1_Å": [], "band": [[0.0, 0.0], [0.1, 0.0], [0.3, 1.05], [0.5, 0.93], [0.5, 0.93], [0.8, 1.34], [1.2, 2.18], [1.6, 2.33], [2.1, 1.48], [2.7, -0.8], [3.0, -1.24]], "moved_with_spin": false, "rise_in_the_cell's_pressure_from_start_to_top_GPa": 0.31, "estimated_change_at_a_relaxed_volume_eV": {"barrier": 0.01}}}, {"hop": 3, "cell": 2, "between_sites_of": "W", "barrier_eV": {"r²SCAN": 1.54, "PBEsol": 1.72, "RPBE": 1.54}, "end_over_start_eV": {"r²SCAN": -0.68, "PBEsol": -0.73, "RPBE": -0.74}, "substitution_energy_eV": {"r²SCAN": -0.04, "PBEsol": 0.05, "RPBE": 0.02}, "binding_to_the_vacancy_eV": {"PBEsol": 0.43, "RPBE": 0.42}, "activation_over_the_host's_own_atom_eV": {"r²SCAN": -0.36, "PBEsol": -0.31, "RPBE": -0.33}, "barrier_of_the_host's_own_atom_eV": {"r²SCAN": 1.42, "PBEsol": 1.6, "RPBE": 1.46}, "vacancy's_formation_energy_with_no_guest_eV": {"PBEsol": 1.51, "RPBE": 1.26}, "log10_of_the_hop's_rate_per_s": {"100 °C": {"r²SCAN": -8.0, "PBEsol": -10.3, "RPBE": -8.0, "spread": 2.3}, "400 °C": {"r²SCAN": 1.6, "PBEsol": 0.3, "RPBE": 1.6, "spread": 1.3}}, "in_r²SCAN": {"with_no_vacancy": {"distance_from_the_site_Å": 0.1, "neighbours": {"Si": {"count": 6, "shortest_Å": 2.48, "mean_Å": 2.55}, "W": {"count": 6, "shortest_Å": 2.63, "mean_Å": 3.09}}, "charge_e": -0.46, "volume_Å³": 18.0, "moment_μB": 0.0}, "at_the_start": {"neighbours": {"Si": {"count": 6, "shortest_Å": 2.34, "mean_Å": 2.48}, "W": {"count": 5, "shortest_Å": 3.0, "mean_Å": 3.19}}, "charge_e": -0.74, "volume_Å³": 19.4, "moment_μB": 0.0, "atoms_near": "Si 0.98 -0.38 -2.09; Si -0.14 -2.27 0.70; Si -2.41 0.34 -0.39; Si -0.65 2.31 0.71; Si 2.47 -0.04 0.62; Si 0.04 -0.21 2.62; W -2.24 -0.90 1.78; W 1.47 1.90 1.85; W -1.49 -0.39 -2.71; W -2.16 -2.21 -0.99; Si 0.52 3.06 -1.53; W -1.94 2.59 -1.47"}, "at_the_top": {"neighbours": {"Si": {"count": 9, "shortest_Å": 2.47, "mean_Å": 2.61}, "W": {"count": 3, "shortest_Å": 3.18, "mean_Å": 3.29}}, "charge_e": -0.56, "volume_Å³": 18.2, "moment_μB": 0.0}, "moving_most_across_the_top": "Si, 5.1 Å from the guest", "at_the_end": {"neighbours": {"Si": {"count": 8, "shortest_Å": 2.43, "mean_Å": 2.51}, "W": {"count": 3, "shortest_Å": 3.04, "mean_Å": 3.2}}, "charge_e": -0.88, "volume_Å³": 18.6, "moment_μB": 0.0}, "jump_Å": 2.65, "neighbours_left_behind": 6, "other_atoms_that_moved_over_1_Å": [], "band": [[0.0, 0.0], [0.5, 0.39], [1.2, 1.18], [1.3, 1.54], [1.7, 1.65], [1.8, 1.53], [2.0, 1.18], [2.4, 0.7], [2.5, 0.31], [2.6, -0.42], [2.6, -0.69]], "other_bands'_tops_eV": ["1.77"], "moved_with_spin": false, "rise_in_the_cell's_pressure_from_start_to_top_GPa": 0.46, "estimated_change_at_a_relaxed_volume_eV": {"barrier": 0.01}}}, {"hop": 4, "cell": 3, "between_sites_of": "W", "barrier_eV": {"r²SCAN": 2.44, "PBEsol": 2.33, "RPBE": 2.23}, "end_over_start_eV": {"r²SCAN": 0.63, "PBEsol": 0.69, "RPBE": 0.61}, "substitution_energy_eV": {"r²SCAN": -0.51, "PBEsol": -0.35, "RPBE": -0.38}, "binding_to_the_vacancy_eV": {"r²SCAN": 0.13, "PBEsol": 0.12, "RPBE": 0.12}, "activation_over_the_host's_own_atom_eV": {"r²SCAN": -0.24, "PBEsol": -0.27, "RPBE": -0.28}, "barrier_of_the_host's_own_atom_eV": {"r²SCAN": 2.56, "PBEsol": 2.48, "RPBE": 2.4}, "vacancy's_formation_energy_with_no_guest_eV": {"r²SCAN": 1.39, "PBEsol": 1.53, "RPBE": 1.28}, "log10_of_the_hop's_rate_per_s": {"100 °C": {"r²SCAN": -20.1, "PBEsol": -18.6, "RPBE": -17.3, "spread": 2.8}, "400 °C": {"r²SCAN": -5.1, "PBEsol": -4.3, "RPBE": -3.6, "spread": 1.5}}, "in_r²SCAN": {"with_no_vacancy": {"distance_from_the_site_Å": 0.1, "neighbours": {"Si": {"count": 9, "shortest_Å": 2.4, "mean_Å": 2.58}, "W": {"count": 3, "shortest_Å": 3.11, "mean_Å": 3.17}}, "charge_e": -0.74, "volume_Å³": 17.7, "moment_μB": 0.0}, "at_the_start": {"neighbours": {"Si": {"count": 9, "shortest_Å": 2.39, "mean_Å": 2.57}, "W": {"count": 2, "shortest_Å": 3.1, "mean_Å": 3.16}}, "charge_e": -0.73, "volume_Å³": 18.1, "moment_μB": 0.0}, "at_the_top": {"neighbours": {"Si": {"count": 7, "shortest_Å": 2.39, "mean_Å": 2.52}, "W": {"count": 2, "shortest_Å": 2.97, "mean_Å": 2.99}}, "charge_e": -0.62, "volume_Å³": 19.1, "moment_μB": 0.0, "atoms_near": "Si 0.21 -1.55 1.81; Si 1.23 0.53 -2.03; Si 0.78 1.63 1.66; Si -1.08 1.75 -1.37; Si -1.94 -0.63 -1.45; Si 1.87 -1.93 0.05; Si -2.47 -0.81 0.80; W 2.96 0.28 -0.09; W 1.14 2.72 -0.61; Si -1.48 -0.36 3.12; Si 1.02 -1.67 -2.91"}, "moving_most_across_the_top": "the guest", "at_the_end": {"neighbours": {"Si": {"count": 9, "shortest_Å": 2.42, "mean_Å": 2.62}, "W": {"count": 3, "shortest_Å": 3.34, "mean_Å": 3.39}}, "charge_e": -0.59, "volume_Å³": 18.5, "moment_μB": 0.0}, "jump_Å": 3.11, "neighbours_left_behind": 7, "other_atoms_that_moved_over_1_Å": [], "band": [[0.0, 0.0], [0.2, 1.18], [1.3, 1.84], [1.1, 2.01], [0.1, 0.43], [0.1, 0.23], [1.3, 2.38], [1.6, 1.79], [1.7, 1.25], [2.9, 0.77], [3.1, 0.51]], "moved_with_spin": false, "rise_in_the_cell's_pressure_from_start_to_top_GPa": 0.37, "estimated_change_at_a_relaxed_volume_eV": {"barrier": 0.01}}}], "run_times": ["r²SCAN relaxations and elastic bands in our DFT code, for a hop into a vacancy, 4 runs (107 atoms): 31 to 55 s each on one H200.", "searches for lower electronic states, and single points in r²SCAN, PBEsol and RPBE, in our DFT code, 6 runs (107 to 108 atoms): 21 to 77 s each on one H200.", "a search for paths on the learned potential PET-MAD-S 1.6, 4 runs (107 atoms): 539 to 622 s each on 4 vCPUs (Intel Xeon).", "r²SCAN relaxations and elastic bands in our DFT code, for a hop into a vacancy, 4 runs (107 atoms): 37 to 79 s each on one H100.", "searches for lower electronic states, and single points in r²SCAN, PBEsol and RPBE, in our DFT code, 9 runs (107 to 108 atoms): 26 to 75 s each on one H100.", "r²SCAN relaxations in our DFT code, of a guest on the host's site, 4 runs (108 atoms): 103 to 124 s each on 8 vCPUs (AMD EPYC 9755).", "r²SCAN relaxation of an element's crystal in our DFT code, 2 runs (1 to 2 atoms): 9 to 13 s each on 8 vCPUs (AMD EPYC).", "PBEsol relaxation of an element's crystal in our DFT code, 2 runs (1 to 2 atoms): 7 to 9 s each on 8 vCPUs (AMD EPYC).", "RPBE relaxation of an element's crystal in our DFT code, 2 runs (1 to 2 atoms): 8 to 10 s each on 8 vCPUs (AMD EPYC)."]}